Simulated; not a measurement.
{"formula": "Ba2Pt7Zn12", "space_group": "P-6", "property": "Bader charges", "method": {"name": "r²SCAN, with Bader's analysis of the density", "program": "our DFT code", "known_error": "In our tests on over 100 crystals, our DFT code's and VASP's mean charges of an element differed by 0.01 e in the median, and by about 0.3 e at most, in perchlorates, where our DFT code's match a calculation with all the electrons."}, "notes": ["Sites are numbered by element in the order of the structure's list, and are given only where an element's atoms differ by 0.05 e or more.", "A Bader charge is not an oxidation state: in a salt it's usually smaller, and in an alloy it also counts how the atoms share the space.", "Our own script averages the atoms' charges, and gives any maximum of the density on a bond between two like atoms of a non-metal or metalloid to those atoms.", "Electrons between the atoms, as in an electride, count as an atom's unless the density has a maximum there.", "The values leave out spin–orbit coupling."], "values": {"mean_charges_e": {"Ba": 1.28, "Pt": -1.1, "Zn": 0.43}, "charges_of_unlike_sites_e": {"Pt1": -1.03, "Pt2": -1.05, "Pt3": -1.18, "Zn1": 0.33, "Zn2": 0.47, "Zn3": 0.41, "Zn4": 0.51}, "mean_basin_volumes_Å3": {"Ba": 23.9, "Pt": 23.3, "Zn": 13.1}}, "structure": {"cell": {"a": 10.023, "c": 4.231}, "sites": [["Ba", "1a", 0, 0, 0], ["Ba", "1d", "1/3", "2/3", 0.5], ["Pt", "1e", "2/3", "1/3", 0], ["Pt", "3j", 0.0156, 0.4451, 0], ["Pt", "3k", 0.2595, 0.2527, 0.5], ["Zn", "3j", 0.1502, 0.7613, 0], ["Zn", "3j", 0.384, 0.2232, 0], ["Zn", "3k", 0.0136, 0.2846, 0.5], ["Zn", "3k", 0.5615, 0.4186, 0.5]], "relaxed_in": "r²SCAN", "starting_structure": "a calculated one from the Alexandria database"}, "ground_state": {"method": "r²SCAN", "program": "our DFT code", "energy_above_hull_meV_per_atom": 34, "magnetic_order": "none"}, "run_times": {"this_property": ["Our DFT code, r²SCAN single point with Bader charges (21 atoms, 300 k-points): 47 s on 16 vCPUs (Intel Xeon)."]}}